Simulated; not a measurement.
{"formula": "WSi2", "space_group": "I4/mmm", "property": "an error bar on a formation energy", "method": {"name": "BEEF-vdW's ensemble, starting from the crystal as relaxed in r²SCAN", "program": "VASP 6.6.1", "settings": {"compare": "elements"}, "run_in": "BEEF-vdW", "as_run": ["Energies in BEEF-vdW, by VASP. Each spread is one standard deviation over its ensemble of functionals, with the structures and densities held.", "The crystal was relaxed again in BEEF-vdW, without spin, as its ground state had no moments, and its volume grew by 1.4%."], "by_quantity": ["formation energy: BEEF-vdW, with its ensemble's spread"], "in_general": "The crystal, its elements and competing phases are relaxed in BEEF-vdW, a trained functional with an ensemble of variants (Wellendorff et al., 2012). Of our 124 nonmagnetic compounds, 65% had a measured enthalpy within one spread. BEEF-vdW's formation enthalpies were 0.18 eV per atom too shallow for insulators, 0.12 for carbides, nitrides and borides, and about right for intermetallics. The spread misses errors that all variants share, as in NiO. VASP gives the energies, their parts, forces and stresses, and ASE makes the ensemble's members from the parts. Our own scripts step the structures to their minima, take differences between phases, and work out the members' spread and shares."}, "notes": ["Energies in BEEF-vdW, by VASP. Each spread is one standard deviation over its ensemble of functionals, with the structures and densities held.", "It wasn't set against any competing phase."], "structure": {"cell": {"a": 3.212, "c": 7.803}, "sites": [["W", "2a", 0, 0, 0], ["Si", "4e", 0, 0, 0.3349]], "relaxed_in": "r²SCAN", "starting_structure": "a measured one from the Crystallography Open Database"}, "values": {"formation_energy_in_BEEF-vdW_in_eV_per_atom": -0.316, "spread_of_the_formation_energy_over_BEEF-vdW's_ensemble_in_eV_per_atom": 0.271}, "notes_on_the_results": {"notes": ["The crystal was relaxed again in BEEF-vdW, without spin, as its ground state had no moments, and its volume grew by 1.4%.", "Formation energy: −0.316 eV per atom, with a spread of 0.271, from bcc W (space group Im-3m) and Si (space group Fd-3m)."], "on_the_method": {"uncertainty_of_the_calculation": {"formation energy": "0.27 eV per atom"}}}, "run_times": {"this_calculation": ["VASP, BEEF-vdW single point (3 atoms, 128 k-points, light settings): 10 s on 16 vCPUs (AMD EPYC).", "The learned potential PET-OMat, finite-difference Hessian to precondition DFT's relaxation, 2 runs (3 atoms): 12 to 13 s each on 4 vCPUs (AMD EPYC).", "VASP, BEEF-vdW relaxation, 2 runs (3 atoms, 3 steps): 39 s (512 k-points) and 86 s (3,087 k-points) on 16 vCPUs (Intel Xeon).", "VASP, BEEF-vdW single point with its error ensemble, 3 runs: from 21 s (1 atom, 19×19×19 k-mesh) to 30 s (3 atoms, 3,087 k-points) on 16 vCPUs, summing to 76 s.", "Together these used 58 vCPU-minutes."]}}